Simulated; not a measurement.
{"material": "P6₃/mmc Os(0001) on Pm-3m LuPd(111)", "family": "joints between two conductors", "design": {"substrate": "LuPd", "film": "Os", "fit": 1}, "method": "One abrupt interface between two stoichiometric slabs in vacuum, at 0 K, with the film strained to the substrate. Indices are on the axes of each space group's standard setting. Each crystal was relaxed beforehand in r²SCAN+rVV10 in VASP. The learned potential PET-MAD ranked its faces and endings, and with D3 chose the arrangement, and but for magnetic metals and some other magnets set the film's thinning and inner displacements and each slab's far face, which DFT holds as they are. r²SCAN+rVV10 in our DFT code (PAW, 480 eV, dipole correction) relaxed up to 6 Å on each side of the interface, and the same atoms of each slab alone, for up to three pairs of endings. The values are those of the pair with the highest work of separation less the cost of its two cuts, which is the potential's less what the bare slabs gain in DFT.", "check_against_measurements": {"summary": "The works were compared with published values for 30 pairs. The 6 pairs of solid elements, whose values rest on estimated surface energies, were 0.27 J/m² off (root mean square), but the 24 of a metal on a carbide, nitride or boride, mostly measured as liquid drops and then raised by 28% (the median by which the solid metals' calculated surface energies exceed their liquids' measured surface tensions), were 1.3 J/m² too high on average, and their differences hardly beat predicting none (1.15 against 1.26 J/m²). The work functions of 41 faces, nearly all of elements, were 0.31 eV off, and 0.11 eV too low on average. Works between other compounds, and the distance, are unchecked. About a fifth of the library was added after this comparison: most of its magnets, ordered alloys and semimetals, every crystal of over 24 atoms, and those with Pr, Nd or a noble gas.", "properties": {"work of separation": {"bar": "missed, with an error in a change of 1.18 J/m², against a bar of 0.45 and 1.44 for predicting no change", "least_change_taken_as_resolved": "1.45 J/m²"}, "contact potential": {"bar": "missed, with an error in a change of 0.41 eV, against a bar of 0.30 and 0.82 for predicting no change", "least_change_taken_as_resolved": "0.45 eV"}}}, "known_limit": "Where our DFT code holds a lanthanide's 4f shell in the core, it uses pslibrary's PAW files with an added f projector. That projector was set by agreement with VASP, so a repeat in VASP isn't wholly independent.", "warnings": ["The 4f electrons of Lu are held in the core, as for a trivalent atom, by pslibrary's PAW files with an added f projector that was set by agreement with VASP.", "Nothing tests how far the two crystals would react in time, or whether this interface could be grown. Other faces, endings or oxygen contents can give very different values."], "substrate": {"formula": "LuPd", "space_group": "Pm-3m", "lattice_lengths_A": [3.395, 3.395, 3.395], "face": "(111)", "cells_in_the_ending": 1, "outer_planes_before_relaxing": "Pd, Lu at 1.0 Å, Pd at 2.0 Å, Lu at 2.9 Å", "on_the_relaxed_bare_face": "each element's outermost atom lies at a depth of 0.0 Å for Pd and 0.5 Å for Lu", "bare_work_function_eV": 3.94}, "film": {"formula": "Os", "space_group": "P6_3/mmc", "lattice_lengths_A": [2.728, 2.728, 4.315], "face": "(0001)", "cells_in_the_ending": 1, "outer_planes_before_relaxing": "Os, Os at 2.2 Å", "note": "The lattice lengths are the unstrained crystal's, and the bare levels the strained film's.", "bare_work_function_eV": 5.43}, "fit": "3 cells of Os(0001) on 1 of LuPd(111), with [01-10] along [10-1], in 20.0 Å² and 30 atoms; the film is strained by +1.6% and +1.6% in the plane and −0.6% along its normal", "values": {"work_of_separation_J_per_m2": 3.55, "shortest_distance_across_A": 2.73, "contact_potential_eV": 1.49}, "standard_errors": {}, "definitions": {"work_of_separation_J_per_m2": "The energy to part the interface into two relaxed slabs, with the film still strained.", "shortest_distance_across_A": "The shortest distance between an atom of the substrate and one of the film.", "contact_potential_eV": "The film's work function less the substrate's, on the bare faces that join."}, "search": ["the learned potential PET-MAD, with D3's dispersion, relaxed 32 placings of 2 pairs of endings, and has a work of separation of 3.82 J/m² for this one", "LuPd ends, before relaxing and in one cell of its face, in Pd, Lu at 1.0 Å, Pd at 2.0 Å, Lu at 2.9 Å", "Os ends, before relaxing and in one cell of its face, in Os, Os at 2.2 Å"], "other_endings": ["in the same DFT with LuPd ending in Lu, Pd at 1.0 Å, Lu at 2.0 Å, Pd at 2.9 Å, which ranks 0.14 J/m² behind: contact potential +2.64 eV and work of separation 3.40 J/m², with a bare work function of 2.79 eV for LuPd and Os–Lu nearest across (its joined cell's furthest atom, of Lu, moved 0.36 Å)"], "bonding": "shortest distance across 2.73 Å (Os–Pd, the film's atom first); contacts within 1.17 times their covalent radii and 0.7 Å of both atoms' shortest: Os–Pd 15.0 per nm² at 2.73–2.74 Å, Os–Lu 15.0 per nm² at 3.02 Å", "structure": {"cell_A": [[4.802, 0.0, 0.0], [-2.401, 4.159, 0.0], [0.0, 0.0, 38.4]], "symbols": "Lu Pd Lu Pd Lu Pd Lu Pd Lu Pd Lu Pd Os Os Os Os Os Os Os Os Os Os Os Os Os Os Os Os Os Os", "substrate_atoms": 12, "positions_from_the_learned_potential_A": [[2.39, 4.16, 7.61], [-0.01, 2.77, 8.63], [2.39, 1.38, 9.56], [2.39, 4.16, 10.39], [-0.0, 2.77, 11.52], [2.4, 1.39, 12.47], [4.8, 0.0, 13.44], [-0.01, 2.78, 14.49], [2.4, 1.39, 15.31], [2.4, 4.15, 16.34], [0.0, 2.76, 17.59], [2.41, 1.37, 17.95], [0.01, 2.76, 30.79], [-0.79, 4.14, 28.73], [0.01, 2.75, 26.56], [-0.79, 4.14, 24.42], [0.01, 2.75, 22.25], [-0.81, 4.15, 20.17], [2.41, 4.14, 30.79], [4.01, 1.37, 28.73], [2.41, 4.14, 26.56], [4.01, 1.37, 24.42], [2.41, 4.14, 22.28], [4.01, 1.35, 20.17], [2.41, 1.37, 30.79], [1.61, 2.76, 28.73], [2.41, 1.37, 26.56], [1.61, 2.75, 24.42], [2.41, 1.37, 22.26], [1.62, 2.76, 20.17]], "relaxed_positions_A": [[2.39, 4.16, 7.61], [-0.01, 2.77, 8.63], [2.39, 1.38, 9.56], [2.39, 4.16, 10.39], [-0.0, 2.77, 11.52], [2.4, 1.39, 12.47], [4.81, -0.01, 13.47], [-0.0, 2.77, 14.52], [2.4, 1.38, 15.34], [2.41, 4.14, 16.35], [-0.0, 2.76, 17.61], [2.4, 1.37, 17.93], [0.0, 2.76, 30.76], [-0.8, 4.15, 28.69], [0.0, 2.76, 26.53], [-0.8, 4.14, 24.36], [-0.0, 2.76, 22.21], [-0.81, 4.16, 20.16], [2.41, 4.15, 30.76], [4.0, 1.37, 28.69], [2.4, 4.15, 26.53], [4.0, 1.37, 24.36], [2.4, 4.14, 22.24], [3.98, 1.35, 20.16], [2.41, 1.37, 30.76], [1.6, 2.76, 28.69], [2.4, 1.37, 26.53], [1.6, 2.75, 24.36], [2.4, 1.37, 22.23], [1.62, 2.75, 20.16]], "largest_force_eV_per_A": 0.021}, "run_times": ["structure search with the learned potential PET-MAD and D3 (30 atoms): 110 s on 16 vCPUs (AMD EPYC).", "r²SCAN+rVV10 relaxation of a slab in our DFT code, 4 runs (12 to 30 atoms): 37 to 165 s each on 16 vCPUs (AMD EPYC, Intel Xeon).", "r²SCAN+rVV10 single point of a slab in our DFT code, 4 runs (12 to 30 atoms): 27 to 196 s each on 16 vCPUs (AMD EPYC, Intel Xeon).", "r²SCAN+rVV10 relaxation of a slab in our DFT code (18 atoms): 67 s on 16 vCPUs (Intel Xeon).", "r²SCAN+rVV10 single point of a slab in our DFT code (18 atoms): 18 s on 16 vCPUs (AMD EPYC)."]}